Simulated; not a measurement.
{"formula": "MgSbAsO6", "space_group": "P-31c", "property": "phonon spectrum", "method": {"name": "harmonic phonons by finite displacements in r²SCAN", "program": "The DFT code for the forces and phonopy 4.13 for the interpolation, with our own scripts for the force constants and sums", "known_error": "In our tests of r²SCAN on insulators without moments, the highest optical frequency at Γ, without any longitudinal shift, was typically 1.3% from the measured one (91 crystals) and the entropy at 298 K 1.2% (62), with nine in ten within about 6 and 4%, but one soft polar mode was 30% too low."}, "notes": ["The force constants are from frozen waves at 4 distinct wavevectors, on a superlattice that is at least 9 Å across.", "The LO–TO splitting is from Born charges and ε∞ found by perturbation theory with r²SCAN.", "The optical frequencies at Γ are without the shift of the longitudinal modes.", "On a superlattice under 10 Å across the displacements may be off by 5% or more, since it has few of the long waves on which they rest.", "The sums over the modes are given whether or not the crystal survives to each temperature, and leave out anharmonicity and thermal expansion.", "An instability between the calculated wavevectors could be missed, as could a weak one to a uniform strain.", "The Debye temperature is that of a Debye spectrum with the same mean frequency, and can lie far from the usual one, which rests on the sound waves.", "The dispersion's lines are in the reciprocal axes of the conventional cell, and run from Γ up to the wave that doubles the primitive cell. A point with * is interpolated, which is least sure for the lowest branches, and can make a real mode imaginary. At ζ = 0 the longitudinal modes have their shift for that direction. On a superlattice under 10 Å across, a low mode with * can be off by half or more, as one was in our test of HfVGe.", "The values leave out spin–orbit coupling.", "The remaining notes are on the crystal's structure and ground state.", "The gap in r²SCAN is typically 20 to 30% too narrow, by our tests."], "structure": {"cell": {"a": 4.981, "c": 9.041}, "sites": [["Mg", "2b", 0, 0, 0], ["Sb", "2c", "1/3", "2/3", 0.25], ["As", "2d", "2/3", "1/3", 0.25], ["O", "12i", 0.0216, 0.3677, 0.6354]], "relaxed_in": "r²SCAN", "starting_structure": "a calculated one from the Alexandria database"}, "values": {"has_imaginary_modes": false, "highest_frequency_cm-1": 755, "optical_frequencies_at_gamma_cm-1": [84, 84, 125, 164, 170, 233, 233, 250, 251, 251, 259, 259, 301, 301, 326, 333, 345, 345, 350, 361, 361, 390, 390, 396, 396, 409, 429, 511, 511, 520, 520, 539, 539, 562, 562, 582, 582, 587, 603, 606, 606, 639, 674, 684, 694, 695, 701, 701, 712, 712, 739], "highest_longitudinal_frequency_at_gamma_cm-1": 755, "frequencies_at_zone_boundary_cm-1": {"A": [57, 57, 57, 57, 93, 93, 163, 163, 244, 244, 244, 244, 277, 277, 277, 277, 330, 330, 340, 340, 355, 355, 355, 355, 394, 394, 394, 394, 421, 421, 513, 513, 513, 513, 553, 553, 553, 553, 593, 593, 593, 593, 611, 611, 680, 680, 694, 694, 707, 707, 707, 707, 739, 739], "M": [100, 112, 118, 120, 153, 162, 193, 220, 224, 228, 243, 247, 254, 256, 268, 275, 277, 289, 296, 319, 327, 334, 334, 356, 360, 384, 408, 415, 448, 478, 504, 511, 519, 537, 550, 565, 582, 585, 599, 609, 612, 623, 634, 645, 645, 665, 681, 690, 703, 705, 707, 721, 723, 724], "L": [109, 109, 117, 117, 155, 155, 206, 206, 230, 230, 240, 240, 256, 256, 265, 265, 284, 284, 311, 311, 331, 331, 346, 346, 371, 371, 412, 412, 463, 463, 508, 508, 522, 522, 562, 562, 588, 588, 605, 605, 614, 614, 626, 626, 670, 670, 683, 683, 703, 703, 717, 717, 721, 721]}, "dispersion_cm-1": {"(ζ, 0, 0)": {"ζ = 0": [0, 0, 0, 84, 84, 125, 164, 170, 233, 233, 250, 251, 253, 259, 269, 301, 301, 326, 333, 345, 350, 361, 361, 372, 390, 396, 396, 409, 426, 429, 511, 511, 520, 520, 539, 562, 562, 582, 582, 587, 603, 605, 606, 639, 674, 684, 694, 695, 701, 701, 703, 712, 739, 755], "ζ = 1/4*": [65, 79, 101, 113, 144, 144, 162, 167, 235, 237, 239, 243, 248, 258, 271, 286, 287, 303, 316, 337, 337, 344, 358, 362, 375, 397, 406, 406, 439, 458, 515, 517, 523, 529, 545, 552, 579, 588, 588, 590, 593, 615, 623, 640, 668, 685, 690, 694, 695, 702, 704, 707, 730, 746], "ζ = 1/2": [100, 112, 118, 120, 153, 162, 193, 220, 224, 228, 243, 247, 254, 256, 268, 275, 277, 289, 296, 319, 327, 334, 334, 356, 360, 384, 408, 415, 448, 478, 504, 511, 519, 537, 550, 565, 582, 585, 599, 609, 612, 623, 634, 645, 645, 665, 681, 690, 703, 705, 707, 721, 723, 724]}, "(ζ, ζ, 0)": {"ζ = 0": [0, 0, 0, 84, 84, 125, 164, 170, 233, 233, 250, 251, 253, 259, 269, 301, 301, 326, 333, 345, 350, 361, 361, 372, 390, 396, 396, 409, 426, 429, 511, 511, 520, 520, 539, 562, 562, 582, 582, 587, 603, 605, 606, 639, 674, 684, 694, 695, 701, 701, 703, 712, 739, 755], "ζ = 1/3*": [116, 116, 142, 148, 158, 158, 189, 189, 236, 238, 238, 245, 248, 248, 260, 266, 266, 283, 323, 323, 328, 328, 353, 361, 373, 373, 388, 388, 455, 481, 493, 495, 546, 546, 564, 567, 577, 577, 601, 601, 624, 624, 625, 651, 651, 661, 680, 680, 703, 703, 719, 719, 719, 722], "ζ = 1/2": [100, 112, 118, 120, 153, 162, 193, 220, 224, 228, 243, 247, 254, 256, 268, 275, 277, 289, 296, 319, 327, 334, 334, 356, 360, 384, 408, 415, 448, 478, 504, 511, 519, 537, 550, 565, 582, 585, 599, 609, 612, 623, 634, 645, 645, 665, 681, 690, 703, 705, 707, 721, 723, 724]}, "(0, 0, ζ)": {"ζ = 0": [0, 0, 0, 84, 84, 125, 166, 170, 233, 233, 251, 251, 259, 259, 301, 301, 317, 326, 345, 345, 348, 350, 361, 361, 390, 390, 396, 396, 409, 429, 511, 511, 520, 520, 539, 539, 562, 562, 582, 582, 603, 606, 606, 621, 674, 684, 694, 695, 701, 701, 712, 712, 739, 739], "ζ = 1/4*": [30, 30, 51, 77, 77, 119, 165, 166, 236, 236, 249, 249, 263, 263, 293, 293, 321, 330, 344, 346, 349, 349, 360, 360, 391, 391, 395, 395, 413, 427, 511, 511, 517, 517, 544, 544, 560, 560, 585, 585, 602, 602, 605, 618, 676, 683, 694, 695, 703, 703, 711, 711, 739, 739], "ζ = 1/2": [57, 57, 57, 57, 93, 93, 163, 163, 244, 244, 244, 244, 277, 277, 277, 277, 330, 330, 340, 340, 355, 355, 355, 355, 394, 394, 394, 394, 421, 421, 513, 513, 513, 513, 553, 553, 553, 553, 593, 593, 593, 593, 611, 611, 680, 680, 694, 694, 707, 707, 707, 707, 739, 739]}}, "density_of_states": {"bin_width_cm-1": 40, "percent_of_modes": [0, 1, 5, 4, 4, 5, 10, 6, 7, 6, 3, 3, 4, 7, 7, 8, 4, 12, 3]}, "mean_frequency_cm-1": 429, "mean_frequency_by_element_cm-1": {"Mg": 260, "Sb": 244, "As": 319, "O": 507}, "debye_temperature_of_the_mean_frequency_K": 823, "widest_gap_cm-1": 8, "branch_groups": [{"branches": 30, "range_cm-1": [0, 484], "kinetic_energy_percent": {"O": 46, "Mg": 20, "Sb": 18, "As": 16}}, {"branches": 24, "range_cm-1": [492, 755], "kinetic_energy_percent": {"O": 92}}], "zero_point_energy_meV_per_atom": 79.8, "vibrational_free_energy_meV_per_atom": {"50 K": 80, "100 K": 79, "200 K": 73, "298 K": 61, "600 K": -9, "1000 K": -156}, "vibrational_entropy_J_per_K_mol_atoms": {"50 K": 0.6, "100 K": 2.8, "200 K": 8.8, "298 K": 14.8, "600 K": 29.0, "1000 K": 41.0}, "isochoric_heat_capacity_J_per_K_mol_atoms": {"50 K": 1.5, "100 K": 5.3, "200 K": 12.7, "298 K": 17.3, "600 K": 22.5, "1000 K": 24.0}, "isochoric_specific_heat_at_298_K_J_per_g_K": 0.492, "mean_on_site_force_constant_N_per_m": {"Mg": 105, "Sb": 646, "As": 585, "O": 269}, "rms_displacement_along_one_axis_at_298_K_Å": {"Mg": 0.079, "Sb": 0.058, "As": 0.056, "O": 0.07}, "rms_displacement_along_one_axis_at_0_K_Å": {"Mg": 0.054, "Sb": 0.029, "As": 0.032, "O": 0.051}, "rms_displacement_by_axis_at_298_K_Å": {"Mg": {"c": 0.077, "perpendicular to c": 0.08}, "Sb": {"c": 0.069, "perpendicular to c": 0.051}, "As": {"c": 0.063, "perpendicular to c": 0.052}, "O": {"c": 0.073, "perpendicular to c": 0.068}}}, "ground_state": {"method": "r²SCAN", "program": "dft", "energy_above_hull_meV_per_atom": 51, "magnetic_order": "none"}, "notes_on_the_results": {"notes": ["The zone's boundary is listed only where a wave doubles the cell. The softest mode there has 41% of its kinetic energy on Sb, 30% on O and 25% on As, and moves the atoms mostly perpendicular to c."]}, "run_times": {"this_property": ["r²SCAN single point (18 atoms, 96 k-points): 13 s on 4 vCPUs (AMD EPYC).", "r²SCAN single point, 47 runs: from 8 s (18 atoms, 96 k-points) to 23 s (36 atoms, 48 k-points) on 16 vCPUs (AMD EPYC), summing to 13 min.", "r²SCAN DFPT permittivity and Born charges with their ground state (18 atoms, 75 k-points, further k-points of its own for the field's response): 12 s on 16 vCPUs (AMD EPYC).", "phonopy, phonon spectrum and thermal properties from given force constants (18 atoms): 13 s on 4 vCPUs (Intel Xeon).", "phonopy, phonon density of states from given force constants (18 atoms): 6 s on 4 vCPUs (Intel Xeon).", "phonopy, phonon dispersion from given force constants (18 atoms): 2 s on 4 vCPUs (Intel Xeon).", "Together these used 3.5 vCPU-hours."]}}